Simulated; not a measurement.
{"formula": "SrBr2", "space_group": "Pnma", "property": "spin–orbit splittings at the band edges", "method": {"name": "r²SCAN with spin–orbit coupling", "program": "dft", "known_error": "In our tests on 11 semiconductors with no atom heavier than tellurium, r²SCAN's split-off energies were typically 5% under the measured ones (in Carrier and Wei, arXiv:cond-mat/0403409), while its gaps are usually too narrow, and its spin splittings have had only one test against measurement (Sakano et al., arXiv:1205.3005)."}, "notes": ["The bands, and so the gap, were made self-consistent with spin–orbit coupling, with no atom moved.", "The crystal has an inversion, which with time reversal keeps every level twofold, so no band's spins are split.", "The remaining notes are on the crystal's structure and ground state.", "A real form can lie above another if it is made at high pressure or temperature. DFT can also misrank two forms, as r²SCAN puts rutile above anatase, and hcp Co above bcc.", "The gap of a halide in r²SCAN+rVV10 is typically 25 to 35% too narrow, by our tests."], "values": {"r²SCAN_gap_without_the_coupling_eV": 5.2, "r²SCAN_gap_with_the_coupling_eV": 5.13, "valence_top_at": "Γ", "conduction_bottom_at": "Γ", "valence_spin_splitting_meV": 0, "valence_spin_splitting_coefficient_α_eV_Å": 0, "conduction_spin_splitting_meV": 0, "conduction_spin_splitting_coefficient_α_eV_Å": 0}, "structure": {"cell": {"a": 11.279, "b": 4.675, "c": 7.753}, "sites": [["Sr", "4c", 0.1684, 0.25, 0.1377], ["Br", "4c", 0.3781, 0.25, 0.8833], ["Br", "4c", 0.3905, 0.25, 0.3817]], "relaxed_in": "r²SCAN+rVV10", "starting_structure": "a calculated one from the Materials Project"}, "ground_state": {"method": "r²SCAN+rVV10", "program": "dft", "energy_above_hull_meV_per_atom": 12, "magnetic_order": "none"}, "notes_on_the_results": {"notes": ["Without the coupling, neither edge is a threefold level that lies clear of the other bands, so no split-off energy is given.", "The remaining notes are on the crystal's structure and ground state.", "The crystal lies 12 meV per atom above another structure of this formula, a measured one (COD 1535424) in space group P4/n."]}, "run_times": {"this_property": ["r²SCAN single point, 2 runs (12 atoms): 7 s (30 k-points) and 11 s (96 k-points) on 4 vCPUs (AMD EPYC).", "r²SCAN single point with band energies (12 atoms, 30 k-points, bands at 62 k-points): 11 s on 16 vCPUs (AMD EPYC).", "r²SCAN single point with band energies (12 atoms, 30 k-points, bands at 10 k-points): 11 s on 4 vCPUs (AMD EPYC).", "r²SCAN+SOC single point with band energies (12 atoms, 30 k-points, with a search for the band edges over many further k-points): 14 s on 16 vCPUs (AMD EPYC).", "Together these used 8.6 vCPU-minutes."]}}